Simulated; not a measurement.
{"step": "SiClF* → SiF* + Cl*", "face": "IrSi(011)", "about": "Part of a network of reactions for the thermal atomic layer deposition of IrSi on itself. The slab was cut from the crystal at rev-vdW-DF2's lattice (a = 5.556, b = 3.295, c = 6.265 Å), and is 7.4 Å thick, with its lowest 50% of atoms held and Si outermost. In rev-vdW-DF2 it had the lowest surface energy, by only 1 to 3%, of 38 endings of 9 low-index faces that aren't polar, each in its smallest cell, at chemical potentials midway between those of the film's equilibria with its two neighbouring solids. In rev-vdW-DF2's tests of this slab with Cl, CO and an adatom, a finer k-mesh than the energies' moved an energy of adsorption by up to 0.03 eV (1.6%), and more held layers by 0.07 eV (4.1%), where the percentages are of those energies' mean size.", "method": "Plane-wave PAW DFT in our DFT code. rev-vdW-DF2 made the structures and vibrations, from starts that learned potentials proposed, and r²SCAN+rVV10, optB88-vdW and RPBE are single points on those structures. optB88-vdW is close kin to rev-vdW-DF2, so their agreement shows little, and RPBE has no dispersion, so it binds large fragments too weakly. A star marks what is adsorbed. Each fragment is alone in its cell on a clean face, where a film that grows is crowded and rough. Energies are electronic, with no zero-point energy unless they say so. The slab is Ir48Si48, with its lowest 48 atoms held, in a cell of 1.57 nm² by 22.5 Å, with a dipole correction. Its k-mesh is 2×2 shifted for structures and 2×2 shifted for energies, which are extrapolated from a Gaussian smearing of 0.2 eV. Each energy had a search for lower electronic states. rev-vdW-DF2's also tested for a magnet, and the other methods have spin only where it found one. Wavenumbers are with the slab held still, so by the reduced mass the stretch of a bond to one of its atoms is too low, by up to about half where that atom is much the lighter. Reactants and products are each at their lowest found, and apart, from runs that aren't among those timed here. Atoms count as bonded within 1.22 times the sum of their covalent radii plus 0.1 Å, and hollows of different stacking aren't told apart.", "search": "The learned potential PET-MAD began 18 scans and 40 guesses with the bonds half made, and refined the lowest, which it also tried at 24 other places. Another learned potential climbed from 32 copies of the lowest tops. DFT tried 3 of the lowest paths, and a lower one may exist. Moves between sites and conformers are taken to be faster than the step. One calculator jumped between all these structures, which is the likely cause of any warning on its trajectory's energy.", "known_errors": ["Against 15 barriers of small molecules on Ru, Rh, Ir and NiAl, derived from measurements (three are those of functionals that match molecular beams, one of them RPBE), the mean absolute error was 0.41 eV (46% of the mean size) in rev-vdW-DF2, 0.50 (55%) in r²SCAN+rVV10, 0.35 (39%) in optB88-vdW and 0.16 (18%) in RPBE. On average rev-vdW-DF2 put the 7 from the gas 0.56 eV (77%) too low, the 5 splittings on the surface 0.29 eV (31%) too low and the 3 recombinations 0.28 eV (22%) too high. In rev-vdW-DF2, 29 differences between them of over 0.2 eV (0.87 on average) were 58% off, and 86% had the right sign. So rev-vdW-DF2 missed our pass mark (0.2 eV and 25%, with differences under 50% off and 85% right in sign). RPBE met it. Trends between faces are barely tested. No measured case had a halogen, a precursor or a large ligand, or was on Mo or a silicide.", "A random 162 steps were searched again on PET-MAD alone, about three times as hard and from another seed. In rev-vdW-DF2 its top was over 0.1 eV lower (about 14% of a typical barrier) in 24, and that much higher in 11. Only 10 of the lower ones were converged saddles that lead to the products, and those were at most 0.5 eV lower.", "As a test of the program alone, VASP made r²SCAN+rVV10 single points on the same structures for 1099 steps of smaller fragments without spin. Its barriers differed from our DFT code's by a mean 0.004 eV (0.6% of their mean size), and by at most 0.03."], "outcome": "The top is a saddle that was converged on DFT's forces, with a negative curvature along its mode. DFT relaxations from its two sides gave the structures before and after it. Those could stop at 0.05 eV/Å, so either may be a shelf and no true minimum.", "top_above_the_reactants_eV": {"rev-vdW-DF2": 0.44, "r²SCAN+rVV10": 0.51, "optB88-vdW": 0.46, "RPBE": 0.41, "range": "0.10 eV, 22% of their mean size (0.07 eV without RPBE)"}, "reaction_energy_eV": {"rev-vdW-DF2": 0.04, "r²SCAN+rVV10": 0.06, "optB88-vdW": 0.08, "RPBE": -0.12, "range": "0.20 eV, of values near zero (0.04 eV without RPBE)", "signs": "differ, but only by RPBE's"}, "rates": {"about": "By transition-state theory, at kT/h over the highest in free energy of the top and the two sides, with no tunnelling, diffusion or count of equivalent paths. Where two fragments meet, a constant is per site, and is to be multiplied by both coverages. The adsorbate's atoms vibrate harmonically on a rigid slab, with imaginary modes and those under 50 cm⁻¹ raised to that, which understates the entropy of what is loosely bound.", "°C": [200, 300, 400], "forward": {"rev-vdW-DF2_zero_point_change_to_the_top_eV": -0.02, "rev-vdW-DF2_prefactor_over_the_top_at_300_°C_per_s": "6.0e+12", "log10_rate_constant_per_s": {"rev-vdW-DF2": [8.3, 9.1, 9.7], "r²SCAN+rVV10": [7.5, 8.5, 9.1], "optB88-vdW": [8.1, 8.9, 9.5], "RPBE": [8.7, 9.4, 9.9], "range": [1.2, 0.9, 0.8], "range_without_RPBE": [0.8, 0.6, 0.6]}}, "backward": {"rev-vdW-DF2_zero_point_change_to_the_top_eV": -0.01, "rev-vdW-DF2_prefactor_over_the_top_at_300_°C_per_s": "5.0e+12", "log10_rate_constant_per_s": {"rev-vdW-DF2": [8.5, 9.2, 9.7], "r²SCAN+rVV10": [7.9, 8.8, 9.4], "optB88-vdW": [8.7, 9.4, 9.9], "RPBE": [7.2, 8.2, 8.8], "range": [1.5, 1.2, 1.1], "range_without_RPBE": [0.8, 0.6, 0.5]}}}, "in_rev-vdW-DF2": {"apart": {"SiClF*": "Si to 2 Ir", "Cl*": "Cl to 1 Si", "SiF*": "Si to 3 Ir and 2 Si"}, "along_the_path": {"before": {"eV_against_the_top_on_the_structures_mesh": -0.41, "parting_Si2–Cl3_Å": 2.2, "bonded": "Si to 2 Ir; Cl to 1 Si"}, "top": {"eV_against_the_top_on_the_structures_mesh": 0.0, "parting_Si2–Cl3_Å": 3.58, "bonded": "Si to 2 Ir and 1 Si; Cl to 1 Si"}, "after": {"eV_against_the_top_on_the_structures_mesh": -0.44, "parting_Si2–Cl3_Å": 4.14, "bonded": "Si to 3 Ir and 2 Si; Cl to 1 Si"}}, "at_the_top": {"bonds_to_the_slab_Å": {"Si2–Ir(s)": [2.25, 2.31], "Si2–Si(s)": [2.92], "Cl3–Si(s)": [2.11]}, "own_bonds_Å": {"F1–Si2": 1.59}, "bader_charge_e": 0.24, "bader_charges_e": {"F1": -0.85, "Si2": 1.83, "Cl3": -0.74}, "work_function_eV": {"clean": 4.95, "with_it": 5.15}, "d_band_centre_of_the_bonded_atoms_when_clean_eV": -2.11, "largest_move_of_a_slab_atom_Å": 0.24, "wavenumbers_cm-1": "129i 69 73 95 110 282 307 316 896", "structure_Å": "F1 0.00 0.00 2.61; Si2 -0.21 -0.39 1.08; Cl3 -3.42 -1.38 2.32; Si(s) 0.74 0.27 -1.60; Ir(s) -1.57 -0.07 -0.69; Ir(s) 0.48 -2.00 -0.41; Si(s) -3.54 -1.27 0.22"}}, "run_times": ["a search for a fragment's poses with the learned potential PET-MAD (99 atoms): 415 s on 16 vCPUs (AMD EPYC).", "a search for a step's saddles with the learned potential PET-MAD (99 atoms): 708 s on 16 vCPUs (AMD EPYC).", "rev-vdW-DF2 search for a saddle and its ends in our DFT code, with the learned potential PET-MAD choosing the steps (99 atoms): 1,094 s on 16 vCPUs (AMD EPYC).", "rev-vdW-DF2 relaxation of a slab in our DFT code (96 atoms): 55 s on 16 vCPUs (AMD EPYC).", "rev-vdW-DF2 single point on a slab in our DFT code, with a search for lower electronic states, 3 runs (96 to 99 atoms): 24 to 531 s each on 16 vCPUs (AMD EPYC, Intel Xeon).", "r²SCAN+rVV10 single point on a slab in our DFT code, with a search for lower electronic states, 2 runs (96 to 99 atoms): 126 to 201 s each on 16 vCPUs (AMD EPYC).", "optB88-vdW single point on a slab in our DFT code, with a search for lower electronic states, 2 runs (96 to 99 atoms): 24 to 90 s each on 16 vCPUs (AMD EPYC, Intel Xeon).", "RPBE single point on a slab in our DFT code, with a search for lower electronic states, 2 runs (96 to 99 atoms): 22 to 28 s each on 16 vCPUs (AMD EPYC).", "searches for saddles and their ends with a learned potential, and not DFT (99 atoms): 20 s on one shared H100.", "rev-vdW-DF2 force constants of an adsorbate by finite differences in our DFT code (99 atoms): 541 s on 16 vCPUs (AMD EPYC)."]}